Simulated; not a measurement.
{"material": "amorphous Al₁O₁.₂₉N₀.₁₄ on monolayer MoSe₂", "family": "amorphous insulators on monolayer channels", "design": {"channel": "MoSe2", "host": "Al", "guest": null, "share": 0.4, "nitrogen": 0.1}, "what": "one periodic stack of amorphous Al₁O₁.₂₉N₀.₁₄ and monolayer MoSe₂, with two interfaces", "formula": "Al61Mo12H8N9O82Se24", "method": "A stack is periodic, with one perfect trigonal prismatic sheet of 12 formula units between the two faces of a film of the insulator. The film was melted and quenched alone by the learned potential PET-MAD, with every mass set to 25 u, and four hydrogens on each face, which extra anions balance (two H₂O in an oxide). Restraints kept it within 21 Å, the anions apart, and each hydrogen on an anion near its face. That potential, with D3's dispersion, laid the sheet on the film and set the stack's height. Then r²SCAN+rVV10 relaxed its atoms for up to about eight steps at Γ, and r²SCAN at one other k-point lined up the sheet and the film's middle by the potentials at their atoms. The insulator's edges are medians over 6 cells of the glass alone, which PET-MAD quenched and r²SCAN relaxed. They are from PBE0 with 1/ε∞ of exact exchange, in one snapshot of PET-MAD's zero-point and 300 K vibrations. The sheet is cut from the 2H crystal, as r²SCAN+rVV10 relaxes that. Its edges are the free sheet's in HSE06, each moved as spin–orbit coupling moves r²SCAN's. The code is our DFT code, but for the crystal, the spin–orbit shifts and the glass's ε∞, which are VASP's.", "check_against_measurements": {"summary": "This method failed its check, against 20 barriers for holes by photoemission on MoS₂ and WS₂ of one or more layers. A change of insulator was 1.31 eV off (root mean square), where 0.5 was allowed and predicting no change gives 1.28. The values were 1.0 eV off, and the worst, one each of TiO₂ and ZnO, 2.5 eV. Three changes of channel on silica were 0.95 eV off, against 0.57. Six conduction edges by internal photoemission were from 0.4 eV too low to 1.4 eV too high. These figures are from before hydrogen was tethered to the anions in the melt. The channel's gap, which the barrier for electrons subtracts, is unchecked, as are the density, the permittivity and the bonds.", "properties": {}}, "caveats": ["The barriers rest on the dipoles of the film's faces, which the potential and the assumed amount of hydrogen set, and the standard errors leave that out. The potential feels no long-range field, and nothing keeps a film unpolarised. So a stack's barriers are for the film's middle, between faces whose own can differ by 2 eV. An insulator that is grown on a sheet may meet it quite differently, and its screening of the sheet's gap isn't included.", "A stack has a gap if r²SCAN gives it over 0.3 eV at its one k-point. The others are averaged in, and the mean is unsound if they are the majority.", "By our own rule, a cell is partly crystallised if its cations' strongest Bragg peak is over half a perfect crystal's. Glassy ones have 0.15 to 0.4 of it, and some lie between.", "The hybrid's gaps of these glasses can miss those of real films by about 2 eV either way. Silica's is 9.9 eV against a measured 8.9 (Afanas'ev and Stesmans, 2000).", "The quick quench leaves defects in some films, such as molecules of water, or silicon with under four anions."], "this_stack": {"electron_barrier_ev": 1.616, "hole_barrier_ev": 3.062, "r2scan_gap_at_one_k_point_ev": 1.855}, "mean_of_all_stacks": {"electron_barrier_ev": 1.577, "hole_barrier_ev": 3.103, "percent_with_a_gap": 100.0}, "partly_crystallised": false, "strongest_bragg_peak_of_the_cations": 0.302, "closest_pair_across_without_hydrogen": {"atoms": "Se–O", "angstrom": 2.9}, "hydrogens_on_no_anion": 0, "oxygens_with_two_or_more_hydrogens": 0, "quench_ps": 14.4, "structure_from_learned_potential": {"lattice_angstrom": [[11.46, 0.0, 0.0], [-5.73, 9.924, 0.0], [0.0, 0.0, 24.692]], "sites_fractional": [["Mo", 0.1705, 0.6665, 0.0599], ["Se", 0.8368, 0.3333, 0.9931], ["Se", 0.8387, 0.3348, 0.127], ["Mo", 0.3363, 0.9995, 0.0604], ["Se", 0.0031, 0.6667, 0.993], ["Se", 0.0041, 0.6672, 0.1263], ["Mo", 0.1698, 0.1663, 0.0603], ["Se", 0.8349, 0.8332, 0.9932], ["Se", 0.8357, 0.8325, 0.1261], ["Mo", 0.3339, 0.4983, 0.0616], ["Se", 0.0034, 0.1662, 0.9929], ["Se", 0.0032, 0.1671, 0.1271], ["Mo", 0.5023, 0.8343, 0.0615], ["Se", 0.1704, 0.4997, 0.9931], ["Se", 0.1676, 0.4999, 0.1277], ["Mo", 0.5018, 0.3326, 0.061], ["Se", 0.1705, 0.0004, 0.9927], ["Se", 0.1697, 0.9992, 0.127], ["Mo", 0.668, 0.6658, 0.0604], ["Se", 0.3363, 0.334, 0.9936], ["Se", 0.3354, 0.3319, 0.1281], ["Mo", 0.8366, 0.001, 0.0602], ["Se", 0.4987, 0.666, 0.9957], ["Se", 0.5021, 0.6662, 0.1283], ["Mo", 0.6705, 0.1678, 0.0609], ["Se", 0.3378, 0.8339, 0.9932], ["Se", 0.3349, 0.833, 0.1281], ["Mo", 0.8374, 0.5, 0.0604], ["Se", 0.5032, 0.1669, 0.9937], ["Se", 0.5029, 0.1668, 0.1277], ["Mo", 0.0038, 0.8337, 0.0595], ["Se", 0.6692, 0.4982, 0.9941], ["Se", 0.67, 0.5005, 0.1271], ["Mo", 0.0042, 0.3337, 0.0598], ["Se", 0.6691, 0.0008, 0.9943], ["Se", 0.6707, 0.0014, 0.128], ["O", 0.4971, 0.4922, 0.6789], ["Al", 0.597, 0.8731, 0.5847], ["Al", 0.9456, 0.1367, 0.8117], ["O", 0.1801, 0.8859, 0.2986], ["Al", 0.3269, 0.6804, 0.4384], ["Al", 0.3412, 0.9286, 0.3257], ["O", 0.2556, 0.9001, 0.393], ["O", 0.6897, 0.6587, 0.505], ["O", 0.4421, 0.0592, 0.5891], ["O", 0.3876, 0.1305, 0.8254], ["O", 0.6806, 0.2208, 0.522], ["O", 0.801, 0.1938, 0.7014], ["Al", 0.5064, 0.6877, 0.8527], ["Al", 0.5949, 0.1537, 0.3718], ["Al", 0.6866, 0.1096, 0.7571], ["Al", 0.7929, 0.7842, 0.5485], ["O", 0.1457, 0.5933, 0.4494], ["O", 0.4846, 0.7189, 0.7031], ["Al", 0.1858, 0.053, 0.8089], ["Al", 0.0493, 0.0806, 0.7059], ["O", 0.5989, 0.6694, 0.7934], ["O", 0.9232, 0.5945, 0.6341], ["Al", 0.5526, 0.4584, 0.527], ["O", 0.0366, 0.0725, 0.7783], ["O", 0.844, 0.3686, 0.8229], ["Al", 0.2789, 0.9762, 0.4584], ["O", 0.5321, 0.6455, 0.3432], ["Al", 0.4186, 0.3192, 0.7986], ["Al", 0.0749, 0.9934, 0.51], ["O", 0.032, 0.9241, 0.6879], ["O", 0.4061, 0.4268, 0.4778], ["O", 0.7793, 0.0682, 0.7993], ["O", 0.1576, 0.2811, 0.4215], ["Al", 0.6807, 0.5959, 0.8299], ["N", 0.1932, 0.5959, 0.2693], ["O", 0.6759, 0.4364, 0.4876], ["O", 0.5108, 0.9878, 0.7387], ["Al", 0.15, 0.8693, 0.7032], ["O", 0.5978, 0.6094, 0.8872], ["O", 0.25, 0.3772, 0.3182], ["Al", 0.1333, 0.2228, 0.3527], ["Al", 0.807, 0.0215, 0.4924], ["O", 0.4223, 0.8081, 0.6012], ["O", 0.1952, 0.8556, 0.6359], ["O", 0.2756, 0.7288, 0.7042], ["Al", 0.1199, 0.3725, 0.6623], ["Al", 0.1083, 0.4167, 0.4332], ["Al", 0.618, 0.1558, 0.5873], ["O", 0.4684, 0.3741, 0.3615], ["Al", 0.2743, 0.258, 0.4676], ["O", 0.6358, 0.9317, 0.5164], ["Al", 0.3586, 0.3147, 0.6835], ["O", 0.619, 0.2139, 0.7716], ["Al", 0.402, 0.4838, 0.3586], ["O", 0.2234, 0.9809, 0.5362], ["Al", 0.1174, 0.5914, 0.728], ["Al", 0.2309, 0.3958, 0.8151], ["N", 0.724, 0.8875, 0.3265], ["N", 0.4558, 0.111, 0.3291], ["O", 0.0459, 0.2953, 0.8406], ["O", 0.7559, 0.1821, 0.3497], ["O", 0.9657, 0.1157, 0.3306], ["O", 0.4214, 0.2502, 0.7347], ["O", 0.6935, 0.5642, 0.3], ["Al", 0.9001, 0.9486, 0.3036], ["O", 0.5937, 0.4193, 0.8155], ["O", 0.8948, 0.9395, 0.5135], ["Al", 0.3115, 0.8816, 0.5682], ["O", 0.7206, 0.3775, 0.2269], ["O", 0.6436, 0.3137, 0.4021], ["Al", 0.0108, 0.4369, 0.8308], ["N", 0.0931, 0.6259, 0.8579], ["O", 0.904, 0.1855, 0.5204], ["Al", 0.2532, 0.6361, 0.8345], ["O", 0.5523, 0.0893, 0.4393], ["O", 0.4791, 0.8195, 0.4108], ["O", 0.4722, 0.2678, 0.5309], ["O", 0.8891, 0.0173, 0.6717], ["O", 0.9411, 0.6729, 0.4812], ["O", 0.8405, 0.6281, 0.8191], ["O", 0.3614, 0.1671, 0.4396], ["Al", 0.8002, 0.0565, 0.3603], ["O", 0.8202, 0.4527, 0.3346], ["O", 0.0173, 0.4421, 0.6864], ["O", 0.742, 0.3134, 0.6223], ["Al", 0.8514, 0.305, 0.505], ["O", 0.4645, 0.5207, 0.5723], ["O", 0.3299, 0.545, 0.8623], ["O", 0.1992, 0.1126, 0.3517], ["Al", 0.8037, 0.4715, 0.5859], ["O", 0.9764, 0.9314, 0.2427], ["O", 0.4269, 0.8427, 0.309], ["O", 0.0038, 0.2531, 0.6147], ["Al", 0.8418, 0.1257, 0.6433], ["Al", 0.3535, 0.6817, 0.651], ["O", 0.9374, 0.8152, 0.5897], ["O", 0.253, 0.2425, 0.8272], ["Al", 0.0188, 0.7255, 0.816], ["O", 0.6852, 0.0488, 0.6102], ["Al", 0.0452, 0.6112, 0.4998], ["O", 0.7191, 0.6037, 0.3987], ["Al", 0.5245, 0.9349, 0.4652], ["Al", 0.7224, 0.3861, 0.7906], ["O", 0.2912, 0.5458, 0.3892], ["O", 0.5892, 0.833, 0.8912], ["Al", 0.8374, 0.3587, 0.6835], ["O", 0.1643, 0.4122, 0.5125], ["Al", 0.6603, 0.4518, 0.3603], ["Al", 0.0726, 0.2535, 0.5456], ["O", 0.1678, 0.2613, 0.6963], ["O", 0.7753, 0.0312, 0.4275], ["O", 0.785, 0.4507, 0.7238], ["Al", 0.5728, 0.2548, 0.4725], ["Al", 0.5361, 0.8042, 0.3419], ["O", 0.3231, 0.211, 0.6304], ["O", 0.1078, 0.9558, 0.445], ["O", 0.6742, 0.5085, 0.5893], ["O", 0.2583, 0.5135, 0.6385], ["O", 0.9463, 0.6521, 0.2447], ["O", 0.0401, 0.392, 0.3591], ["N", 0.157, 0.5068, 0.7819], ["O", 0.3913, 0.6694, 0.4996], ["O", 0.376, 0.4435, 0.7703], ["N", 0.1694, 0.1724, 0.5283], ["Al", 0.3494, 0.5144, 0.5225], ["Al", 0.8039, 0.5158, 0.2695], ["Al", 0.5018, 0.5891, 0.7353], ["Al", 0.4403, 0.1066, 0.7553], ["O", 0.7731, 0.6917, 0.6889], ["O", 0.9182, 0.3558, 0.4409], ["O", 0.9204, 0.4616, 0.5396], ["N", 0.0403, 0.7011, 0.7395], ["O", 0.2588, 0.9983, 0.7475], ["O", 0.4099, 0.7644, 0.8106], ["Al", 0.7751, 0.6024, 0.4632], ["O", 0.0958, 0.8936, 0.8365], ["Al", 0.8748, 0.6224, 0.7032], ["Al", 0.3776, 0.1913, 0.3635], ["O", 0.3649, 0.8966, 0.4949], ["Al", 0.8709, 0.3536, 0.3702], ["O", 0.1439, 0.7189, 0.553], ["Al", 0.3362, 0.1464, 0.5703], ["Al", 0.0467, 0.748, 0.6004], ["Al", 0.7275, 0.7093, 0.3425], ["Al", 0.8577, 0.8468, 0.6529], ["N", 0.9372, 0.8298, 0.3386], ["Al", 0.1128, 0.9247, 0.371], ["Al", 0.1872, 0.4934, 0.3234], ["Al", 0.0163, 0.8047, 0.2756], ["Al", 0.5981, 0.5922, 0.6224], ["Al", 0.4279, 0.8122, 0.7432], ["N", 0.6908, 0.7867, 0.607], ["H", 0.6531, 0.2938, 0.2426], ["H", 0.1115, 0.603, 0.2585], ["H", 0.2769, 0.6882, 0.2659], ["H", 0.9671, 0.9473, 0.2051], ["H", 0.0818, 0.6461, 0.8974], ["H", 0.5862, 0.91, 0.8782], ["H", 0.4226, 0.1239, 0.86], ["H", 0.6193, 0.6173, 0.9252]]}, "structure_after_r2scan": {"lattice_angstrom": [[11.46, 0.0, 0.0], [-5.73, 9.924, 0.0], [0.0, 0.0, 24.692]], "sites_fractional": [["Mo", 0.1367, 0.631, 0.0585], ["Se", 0.8024, 0.2972, 0.9916], ["Se", 0.8055, 0.299, 0.1267], ["Mo", 0.3036, 0.9643, 0.0591], ["Se", 0.9686, 0.6304, 0.9916], ["Se", 0.9702, 0.6303, 0.1256], ["Mo", 0.1368, 0.1311, 0.0588], ["Se", 0.8035, 0.7993, 0.9919], ["Se", 0.802, 0.7961, 0.1262], ["Mo", 0.3016, 0.4635, 0.0595], ["Se", 0.9691, 0.1301, 0.9915], ["Se", 0.97, 0.1315, 0.1262], ["Mo", 0.4697, 0.7989, 0.0602], ["Se", 0.1363, 0.4639, 0.9912], ["Se", 0.135, 0.4644, 0.1264], ["Mo", 0.4689, 0.2979, 0.0595], ["Se", 0.1372, 0.9645, 0.9916], ["Se", 0.1368, 0.9637, 0.1259], ["Mo", 0.6353, 0.6305, 0.0589], ["Se", 0.303, 0.2982, 0.9917], ["Se", 0.3021, 0.2974, 0.1269], ["Mo", 0.8024, 0.9645, 0.0594], ["Se", 0.4667, 0.6316, 0.9935], ["Se", 0.469, 0.6303, 0.1271], ["Mo", 0.6373, 0.1328, 0.0603], ["Se", 0.3048, 0.7986, 0.9916], ["Se", 0.3015, 0.7971, 0.1269], ["Mo", 0.8028, 0.4635, 0.0592], ["Se", 0.4705, 0.1318, 0.9922], ["Se", 0.4693, 0.1316, 0.1271], ["Mo", 0.9696, 0.7973, 0.0588], ["Se", 0.6358, 0.4626, 0.9923], ["Se", 0.6364, 0.465, 0.1265], ["Mo", 0.9697, 0.2978, 0.0585], ["Se", 0.6361, 0.9671, 0.9936], ["Se", 0.6371, 0.9654, 0.1277], ["O", 0.5035, 0.4982, 0.6784], ["Al", 0.6037, 0.8805, 0.5846], ["Al", 0.9539, 0.1427, 0.8122], ["O", 0.1873, 0.8984, 0.2989], ["Al", 0.3333, 0.6886, 0.4379], ["Al", 0.3473, 0.9367, 0.3258], ["O", 0.2614, 0.9076, 0.3932], ["O", 0.6949, 0.6657, 0.5055], ["O", 0.448, 0.0662, 0.5891], ["O", 0.3953, 0.1368, 0.8261], ["O", 0.6871, 0.2294, 0.5228], ["O", 0.8078, 0.2003, 0.7021], ["Al", 0.5149, 0.6925, 0.8527], ["Al", 0.6015, 0.1624, 0.3719], ["Al", 0.6948, 0.1177, 0.7583], ["Al", 0.7997, 0.7909, 0.5489], ["O", 0.1519, 0.6012, 0.4495], ["O", 0.4918, 0.7258, 0.7038], ["Al", 0.1932, 0.059, 0.809], ["Al", 0.0566, 0.0863, 0.7055], ["O", 0.6046, 0.6722, 0.7935], ["O", 0.9292, 0.6006, 0.6353], ["Al", 0.5584, 0.4653, 0.5267], ["O", 0.0435, 0.0782, 0.7779], ["O", 0.8523, 0.3745, 0.8233], ["Al", 0.2831, 0.9831, 0.4585], ["O", 0.5392, 0.6543, 0.3431], ["Al", 0.4258, 0.3253, 0.7987], ["Al", 0.0814, 0.002, 0.5099], ["O", 0.039, 0.9295, 0.6883], ["O", 0.4124, 0.4348, 0.4775], ["O", 0.7877, 0.0752, 0.7999], ["O", 0.1644, 0.2896, 0.4214], ["Al", 0.6891, 0.6025, 0.8306], ["N", 0.1964, 0.6028, 0.2696], ["O", 0.6813, 0.4442, 0.4872], ["O", 0.5185, 0.9951, 0.7402], ["Al", 0.1579, 0.8762, 0.7038], ["O", 0.6113, 0.6187, 0.8892], ["O", 0.2567, 0.386, 0.3179], ["Al", 0.1399, 0.2316, 0.3525], ["Al", 0.8143, 0.0293, 0.4925], ["O", 0.429, 0.8155, 0.6016], ["O", 0.2017, 0.8617, 0.6363], ["O", 0.2839, 0.7369, 0.7054], ["Al", 0.1261, 0.3794, 0.663], ["Al", 0.1142, 0.4246, 0.4335], ["Al", 0.624, 0.1631, 0.5878], ["O", 0.4745, 0.3827, 0.3616], ["Al", 0.2807, 0.2661, 0.4676], ["O", 0.6425, 0.9402, 0.5161], ["Al", 0.3654, 0.3208, 0.6837], ["O", 0.6268, 0.2218, 0.7723], ["Al", 0.409, 0.4928, 0.358], ["O", 0.2291, 0.9885, 0.5359], ["Al", 0.1256, 0.5984, 0.729], ["Al", 0.2383, 0.4022, 0.8151], ["N", 0.7311, 0.8973, 0.3264], ["N", 0.4622, 0.1191, 0.3291], ["O", 0.0548, 0.3015, 0.8406], ["O", 0.7628, 0.1919, 0.35], ["O", 0.9731, 0.1254, 0.3297], ["O", 0.4293, 0.257, 0.7349], ["O", 0.7015, 0.5728, 0.2998], ["Al", 0.9066, 0.958, 0.3033], ["O", 0.6003, 0.4258, 0.8163], ["O", 0.9013, 0.947, 0.5144], ["Al", 0.3171, 0.8892, 0.5685], ["O", 0.7397, 0.3888, 0.2282], ["O", 0.649, 0.3221, 0.4018], ["Al", 0.0188, 0.4428, 0.8316], ["N", 0.1009, 0.6315, 0.8589], ["O", 0.9102, 0.1931, 0.5212], ["Al", 0.2617, 0.6425, 0.8358], ["O", 0.5615, 0.0984, 0.4396], ["O", 0.486, 0.8282, 0.4111], ["O", 0.4775, 0.2751, 0.5307], ["O", 0.8965, 0.0239, 0.671], ["O", 0.9463, 0.6799, 0.4822], ["O", 0.8475, 0.6313, 0.8191], ["O", 0.367, 0.1745, 0.4396], ["Al", 0.8081, 0.0666, 0.3598], ["O", 0.8302, 0.4655, 0.3365], ["O", 0.0237, 0.4479, 0.6881], ["O", 0.7477, 0.3203, 0.6234], ["Al", 0.8577, 0.3124, 0.5059], ["O", 0.4684, 0.5257, 0.572], ["O", 0.3395, 0.5507, 0.8624], ["O", 0.2061, 0.1219, 0.3521], ["Al", 0.8095, 0.4782, 0.5869], ["O", 0.9796, 0.9396, 0.242], ["O", 0.4324, 0.8501, 0.3094], ["O", 0.0097, 0.2608, 0.6153], ["Al", 0.8482, 0.1327, 0.6437], ["Al", 0.3606, 0.69, 0.6517], ["O", 0.9419, 0.8196, 0.5908], ["O", 0.2599, 0.2481, 0.8267], ["Al", 0.026, 0.7313, 0.8168], ["O", 0.6918, 0.056, 0.6103], ["Al", 0.0514, 0.6188, 0.5001], ["O", 0.725, 0.6131, 0.3988], ["Al", 0.5294, 0.9426, 0.4657], ["Al", 0.7307, 0.3941, 0.792], ["O", 0.298, 0.5544, 0.389], ["O", 0.6092, 0.8388, 0.8894], ["Al", 0.8443, 0.3655, 0.6844], ["O", 0.1705, 0.42, 0.5123], ["Al", 0.6674, 0.4615, 0.3603], ["Al", 0.0792, 0.262, 0.5461], ["O", 0.1741, 0.2673, 0.6964], ["O", 0.7917, 0.0429, 0.4271], ["O", 0.7922, 0.4575, 0.7248], ["Al", 0.5799, 0.2627, 0.4726], ["Al", 0.5436, 0.8133, 0.3418], ["O", 0.3285, 0.215, 0.631], ["O", 0.1128, 0.9638, 0.4447], ["O", 0.6795, 0.515, 0.5893], ["O", 0.2644, 0.5214, 0.64], ["O", 0.9569, 0.6637, 0.2448], ["O", 0.046, 0.3997, 0.3597], ["N", 0.1657, 0.5142, 0.783], ["O", 0.3975, 0.6774, 0.4991], ["O", 0.3823, 0.4486, 0.7695], ["N", 0.1764, 0.1809, 0.5286], ["Al", 0.3556, 0.5224, 0.5218], ["Al", 0.816, 0.5275, 0.2706], ["Al", 0.5092, 0.595, 0.735], ["Al", 0.4481, 0.1138, 0.7562], ["O", 0.7808, 0.6994, 0.691], ["O", 0.9242, 0.364, 0.4418], ["O", 0.9265, 0.4694, 0.5403], ["N", 0.0485, 0.708, 0.7404], ["O", 0.2664, 0.0057, 0.7481], ["O", 0.4183, 0.7707, 0.8119], ["Al", 0.7807, 0.6106, 0.4633], ["O", 0.1013, 0.8996, 0.8366], ["Al", 0.8816, 0.6295, 0.7047], ["Al", 0.3843, 0.1999, 0.3636], ["O", 0.3706, 0.9051, 0.495], ["Al", 0.8775, 0.3629, 0.3712], ["O", 0.1502, 0.726, 0.5533], ["Al", 0.3411, 0.1537, 0.57], ["Al", 0.0526, 0.7538, 0.601], ["Al", 0.7347, 0.7189, 0.3422], ["Al", 0.8625, 0.8522, 0.6537], ["N", 0.9426, 0.8382, 0.3379], ["Al", 0.1188, 0.9332, 0.3704], ["Al", 0.1925, 0.5012, 0.3237], ["Al", 0.0244, 0.8166, 0.275], ["Al", 0.6022, 0.5984, 0.6216], ["Al", 0.4364, 0.8193, 0.7445], ["N", 0.6962, 0.7924, 0.6073], ["H", 0.6693, 0.3044, 0.2421], ["H", 0.115, 0.6097, 0.258], ["H", 0.2809, 0.6933, 0.2639], ["H", 0.003, 0.9854, 0.2076], ["H", 0.0892, 0.6509, 0.8983], ["H", 0.6088, 0.9189, 0.8786], ["H", 0.4307, 0.1316, 0.8609], ["H", 0.6588, 0.6707, 0.9208]]}, "definitions": "The barrier for holes is the channel's valence edge less the insulator's, and that for electrons is the insulator's conduction edge less the channel's. By our own rule, the glass's valence edge passes over one filled level for every 20 anions, which in oxides usually puts it 0.2 to 0.7 eV under the highest, and with nitrogen can put it further. Its conduction edge passes over up to as many empty levels that are spread over fewer than ten atoms.", "run_times": ["r²SCAN and HSE06 on the channel in our DFT code, 2 runs (3 to 12 atoms): 10 to 58 s each on 16 vCPUs (AMD EPYC).", "melt, quench and vibrations of the glass with PET-MAD, 6 runs (124 atoms): 1,336 to 3,092 s each on 4 vCPUs (AMD EPYC, Intel Xeon).", "r²SCAN relaxation of the glass in our DFT code, 6 runs (124 atoms): 96 to 401 s each on 16 vCPUs (AMD EPYC, Intel Xeon).", "levels of the glass in our DFT code, once with HSE06 and twice with dielectric-dependent PBE0, 6 runs (124 atoms): 102 to 258 s each on 16 vCPUs (AMD EPYC, Intel Xeon).", "melt and quench of the film with PET-MAD, 16 runs (160 atoms): 1,714 to 3,637 s each on 4 vCPUs (AMD EPYC).", "relaxation of the sheet on the film with PET-MAD and D3, 16 runs (196 atoms): 605 to 812 s each on 4 vCPUs (AMD EPYC).", "r²SCAN+rVV10 relaxation of the stack in our DFT code, 16 runs (196 atoms): 85 to 133 s each on 16 vCPUs (AMD EPYC, Intel Xeon)."]}